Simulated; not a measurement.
{"formula": "PdSiSeS2", "space_group": "C2/m", "property": "spin–orbit splittings at the band edges", "method": {"name": "r²SCAN with spin–orbit coupling", "program": "dft", "known_error": "In our tests on 11 semiconductors with no atom heavier than tellurium, r²SCAN's split-off energies were typically 5% under the measured ones (in Carrier and Wei, arXiv:cond-mat/0403409), while its gaps are usually too narrow, and its spin splittings have had only one test against measurement (Sakano et al., arXiv:1205.3005)."}, "notes": ["The bands, and so the gap, were made self-consistent with spin–orbit coupling, with no atom moved.", "The crystal has an inversion, which with time reversal keeps every level twofold, so no band's spins are split.", "Coordinates of k are in the reciprocal axes of the conventional cell.", "The remaining notes are on the crystal's structure and ground state.", "The gap in r²SCAN+rVV10 is typically 20 to 30% too narrow, by our tests."], "structure": {"cell": {"a": 14.176, "b": 3.437, "c": 9.338, "beta": 107.19}, "sites": [["Pd", "4i", 0.1136, 0, 0.484], ["Si", "4i", 0.4137, 0, 0.1939], ["Se", "4i", 0.4177, 0, 0.7092], ["S", "4i", 0.1267, 0, 0.953], ["S", "4i", 0.3258, 0, 0.3427]], "relaxed_in": "r²SCAN+rVV10", "starting_structure": "a calculated one from the Open Quantum Materials Database"}, "values": {"r²SCAN_gap_without_the_coupling_eV": 1.28, "r²SCAN_gap_with_the_coupling_eV": 1.26, "valence_top_at": "near k = (0.08, 0, −0.5)", "conduction_bottom_at": "near k = (0.02, 0.23, −0.5)", "valence_spin_splitting_meV": 0, "valence_spin_splitting_coefficient_α_eV_Å": 0, "conduction_spin_splitting_meV": 0, "conduction_spin_splitting_coefficient_α_eV_Å": 0}, "ground_state": {"method": "r²SCAN+rVV10", "program": "dft", "energy_above_hull_meV_per_atom": 36, "magnetic_order": "none"}, "notes_on_the_results": {"notes": ["Without the coupling, neither edge is a threefold level that lies clear of the other bands, so no split-off energy is given."]}, "run_times": {"this_property": ["r²SCAN single point, 2 runs (10 atoms): 12 s (60 k-points) and 19 s (225 k-points) on 4 vCPUs (AMD EPYC).", "r²SCAN single point with band energies (10 atoms, 60 k-points, bands at 104 k-points): 10 s on 16 vCPUs (AMD EPYC).", "r²SCAN single point with band energies, 2 runs (10 atoms, 60 k-points): 10 s (bands at 61 k-points) and 14 s (bands at 45 k-points) on 4 vCPUs (AMD EPYC).", "r²SCAN+SOC single point with band energies (10 atoms, 60 k-points, with a search for the band edges over many further k-points): 13 s on 16 vCPUs (AMD EPYC).", "Together these used 9.8 vCPU-minutes."]}}